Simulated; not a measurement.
{"formula": "CuCo2F6", "space_group": "P4_2/mnm", "property": "lattice thermal conductivity", "of": {"temperature_K": 300}, "method": {"name": "harmonic phonons by finite displacements in r²SCAN+U", "program": "Our DFT code for the forces and phonopy 4.13 for the interpolation, with our own scripts for the force constants and sums", "known_error": "In our tests of r²SCAN, 11 of 136 crystals with a measured structure had an imaginary mode, and in 7 crystals whose lowest mode was at 20i to 73i cm⁻¹, VASP's lay within 9 cm⁻¹ of it."}, "notes": ["The remaining notes are on the crystal's structure and ground state.", "r²SCAN+U can choose the wrong magnetic order, or give one to a crystal that really has none."], "caution": "Some of these results are doubtful; see the notes after them.", "structure": {"cell": {"a": 4.616, "c": 9.682}, "sites": [["Cu", "2a", 0, 0, 0], ["Co", "4e", 0, 0, 0.3332], ["F", "4f", 0.2948, 0.2948, 0], ["F", "8j", 0.3031, 0.3031, 0.3315]], "relaxed_in": "r²SCAN+U (U = 2.3 eV on Co)", "starting_structure": "a calculated one from the Alexandria database"}, "values": {"conductivity_W_per_m_K": null}, "ground_state": {"method": "r²SCAN+U", "program": "our DFT code", "energy_above_hull_meV_per_atom": 15, "magnetic_order": "antiferromagnetic"}, "notes_on_the_results": {"notes": ["No conductivity was calculated, since the Boltzmann equation needs every phonon to be real.", "There are imaginary modes at 2 of the 6 wavevectors that were calculated. The lowest calculated mode is 33i cm⁻¹ at A. It has 72% of its kinetic energy on F and 21% on Co. F moves furthest. So the crystal would distort at 0 K, unless zero-point motion prevents it. Heat can make such a structure stable, which harmonic phonons can't show.", "The remaining notes are on the crystal's structure and ground state.", "The crystal has moments on Cu, which has no U, and in our tests on such compounds the gap in r²SCAN+U was typically a third of HSE06's."]}, "run_times": {"this_property": ["Our DFT code, r²SCAN+U single point, 42 runs (spin-polarised): from 43 s (18 atoms, 512 k-points) to 9.1 min (36 atoms, 256 k-points) on 16 vCPUs (AMD EPYC), summing to 3.7 h.", "Our DFT code, PBEsol+U single point, 5 runs (18 atoms, spin-polarised): from 12 s (32 k-points, light settings) to 29 s (192 k-points) on 4 vCPUs (AMD EPYC), summing to 99 s.", "Our DFT code, PBEsol+U search for the lowest filling of the orbitals, 2 runs (18 atoms, 16 k-points, spin-polarised, light settings): 8 s to 2.2 min each on 4 vCPUs (AMD EPYC).", "Our DFT code, PBEsol+U relaxation (18 atoms, 75 k-points, spin-polarised, 5 steps): 14 s on 16 vCPUs (AMD EPYC).", "Our DFT code, PBEsol+U single point with band energies, 2 runs (18 atoms, 192 k-points, spin-polarised): 18 s (bands at 41 k-points) and 21 s (bands at 87 k-points) on 16 vCPUs (AMD EPYC).", "Our DFT code, PBEsol+U DFPT permittivity and Born charges with their ground state (18 atoms, 64 k-points, further k-points of its own for the field's response, spin-polarised): 2.8 min on 16 vCPUs (AMD EPYC).", "phonopy, phonon spectrum and thermal properties from given force constants (18 atoms): 3 s on 4 vCPUs (AMD EPYC).", "phonopy, phonon density of states from given force constants (18 atoms): 2 s on 4 vCPUs (AMD EPYC).", "Together these used 61 vCPU-hours."]}}